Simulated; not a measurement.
{"formula": "Y3Ni7B2", "space_group": "R-3m", "property": "relaxed structure and formation energy", "method": {"name": "r²SCAN", "program": "dft", "known_error": "On alloys and other crystals with few anions or none in our tests, it missed measured formation enthalpies by 0.05 eV per atom and volumes by 1.5% on average. Its competing phases and elements may have used any of our builds. Put on one zero, their energies agreed within 0.13 meV per atom in nine of ten, but about one magnetic run in fifty ended in another state."}, "notes": ["A learned potential took the relaxation's first steps, and DFT finished it. No distortion of lower symmetry was looked for, except any that an order of spins or orbitals brings, so the crystal may be unstable against one.", "The hull is built from a list of measured and predicted phases of these elements, in the same method. Most of those were relaxed by a learned potential and then loosely by DFT, which in a few left the potential's cell as it was.", "In our tests the cohesive energies of 22 transition metals missed by 0.4 eV per atom on average, and a compound carries its elements' errors in proportion.", "The states at the Fermi level are averaged over about 0.1 eV.", "A label such as Y1 counts that element's sites, in the structure's order.", "The formation energy is relative to hcp Y (ferromagnetic in r²SCAN, unlike the real metal; the moments lower that metal by about 40 meV per Y atom), ferromagnetic fcc Ni and α-rhombohedral B."], "structure": {"cell": {"a": 5.063, "c": 21.292}, "sites": [["Y", "3a", 0, 0, 0], ["Y", "6c", 0, 0, 0.1447], ["Ni", "3b", 0, 0, 0.5], ["Ni", "18h", 0.1646, 0.8354, 0.4001], ["B", "6c", 0, 0, 0.3315]], "relaxed_in": "r²SCAN", "before_relaxation": {"source": "a guess, made by putting other elements into a structure that a learned potential had relaxed, and scaling its cell", "space_group": "R-3m", "cell": {"a": 5.119, "c": 21.266}, "sites": [["Y", "3a", 0, 0, 0], ["Y", "6c", 0, 0, 0.146], ["Ni", "3b", 0, 0, 0.5], ["Ni", "18h", 0.1629, 0.8371, 0.3979], ["B", "6c", 0, 0, 0.33]]}}, "values": {"formation_energy_eV_per_atom": -0.468, "energy_above_hull_meV_per_atom": 9, "cohesive_energy_eV_per_atom": 5.24, "band_gap_eV": 0.0, "states_at_fermi_level_per_eV_per_atom": 0.59, "unenhanced_sommerfeld_coefficient_mJ_per_K2_per_mol_of_atoms": 1.38, "density_g_per_cm3": 7.37, "volume_Å3_per_atom": 13.13, "magnetic_order": "none", "dimensions_of_bonding": 3, "is_polar": false, "nearest_neighbours_Å": {"Ni–B": 2.03, "Ni–Ni": 2.5, "Y–Ni": 2.9}, "neighbours": {"Y1": "12 Ni at 2.90 Å, 6 B at 2.92 Å and 2 Y at 3.08 Å", "Y2": "12 Ni (3 at 2.96, 3 at 2.99 and 6 at 3.03 Å) and 4 Y (3 at 3.07 and 1 at 3.08 Å)", "Ni1": "6 Ni at 2.57 Å and 6 Y at 2.96 Å [icosahedron]", "Ni2": "2 B at 2.03 and 2.05 Å (92° apart), 6 Ni at 2.50 to 2.84 Å and 5 Y (2 at 2.90, 1 at 2.99 and 2 at 3.03 Å)", "B": "6 Ni (3 at 2.03 and 3 at 2.05 Å) and 3 Y at 2.92 Å [BNi₆Y₃ tricapped trigonal prism]"}, "lowest_mixture_of_other_formulas": [{"formula": "YNi4B", "space_group": "P6/mmm", "share_of_atoms": 0.6, "formation_energy_eV_per_atom": -0.464, "structure_is_from": "the Materials Project"}, {"formula": "YNi", "space_group": "Pnma", "share_of_atoms": 0.233, "formation_energy_eV_per_atom": -0.374, "structure_is_from": "the Materials Project"}, {"formula": "YNi2B2", "space_group": "C2/c", "share_of_atoms": 0.167, "formation_energy_eV_per_atom": -0.594, "structure_is_from": "the Materials Project"}], "energy_above_that_mixture_meV_per_atom": -4}, "notes_on_the_results": {"notes": ["The crystal lies 9 meV per atom above another structure of this formula, one from the Materials Project in space group P6_3/mmc. That structure has a formation energy of −0.477 eV per atom and 13.1 Å³ per atom, and is listed with 24 atoms in its primitive cell. On its own mesh of k-points, that structure's gap is zero in r²SCAN. The Materials Project or the COD lists a sample in that space group.", "No lower state came from starting with parallel or opposed spins."]}, "run_times": {"relaxation_and_ground_state": ["The learned potential PET-OMat, first guess at the structure, which DFT may not use (12 atoms): 9 s on 4 vCPUs (AMD EPYC).", "r²SCAN single point, 7 runs (12 atoms): from 6 s (196 k-points, light settings) to 19 s (196 k-points, spin-polarised, light settings) on 4 vCPUs (AMD EPYC), summing to 92 s.", "r²SCAN single point, 3 runs (24 atoms, spin-polarised, light settings): from 10 s (98 k-points) to 26 s (128 k-points) on 16 vCPUs (AMD EPYC), summing to 57 s.", "r²SCAN relaxation (12 atoms, 256 k-points, 6 steps): 9 s on 16 vCPUs (AMD EPYC).", "r²SCAN single point with band energies (12 atoms, 320 k-points, bands at 154 k-points): 12 s on 16 vCPUs (AMD EPYC).", "Together these used 28 vCPU-minutes."]}}